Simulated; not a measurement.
{"formula": "TiFe3Si2", "space_group": "P-3m1", "property": "orbital make-up of the electronic states", "method": {"name": "r²SCAN, with Löwdin's projections of the states", "program": "our DFT code", "known_error": "In our tests on 61 crystals, our DFT code and VASP agreed within 0.05 eV on a centre and 1 point on a share nine times in ten, but another choice of orbitals often changes a share by 10 to 60% of itself, and typically moves a centre by 0.1 eV, or by 0.3 for an early metal's d and 0.7 for a metal's p."}, "notes": ["Our DFT code projects the states on free atoms' orbitals, made orthogonal by Löwdin's method, and our own script averages over energy, so counts and shares are approximate.", "A shell's centre is the mean energy of the middle 80% of its filled states, over all its element's atoms, and its marks are the means around their 10% and 90% points. Its count includes its share of the bonds, so a formally empty shell has one too.", "Energies are from the valence-band top, and states are counted down to −12 eV, or −17 for Ti 3d and Si 3p. A shell may have gaps between its marks, so its centre is a mean and needn't be a level. Weight in a distant band can pull a mark far out, and the centre too.", "The shares of the highest filled and the lowest empty state are means over any states that are degenerate with them. Those within 0.3 eV can differ, since a flatter band nearby can outweigh that state.", "The rest of the states lies in shells that aren't named, such as most elements' outer s, or in no orbital, as between the atoms. Most metals' empty p shells aren't projected on, so their neighbours' counts and shares take in part of that weight.", "The remaining notes are on the crystal's structure and ground state.", "r²SCAN puts the magnetic metals Cr, Fe and Co too low in energy beside many of their compounds, so one that has been made can seem unstable, most of all where that element is among its competing phases.", "In an intermetallic compound, boride, carbide or silicide of a transition metal, the gap in r²SCAN can be too wide as well as too narrow."], "values": {"filled_shells": {"Ti 3d": {"electrons_per_atom": 3.0, "centre_eV": -3.17, "lower_mark_eV": -6.3, "upper_mark_eV": -1.7}, "Fe 3d": {"electrons_per_atom": 7.1, "centre_eV": -2.36, "lower_mark_eV": -4.8, "upper_mark_eV": -1.1}, "Si 3p": {"electrons_per_atom": 2.9, "centre_eV": -5.19, "lower_mark_eV": -8.4, "upper_mark_eV": -2.4}}, "shares_within_0.3_eV_of_the_valence_band_top_percent": {"Fe 3d": 41, "Ti 3d": 27, "Si 3p": 6, "the rest": 26}, "shares_within_0.3_eV_of_the_conduction_band_bottom_percent": {"Fe 3d": 88, "Ti 3d": 6, "Si 3p": 5, "the rest": 1}, "shares_of_the_highest_filled_state_percent": {"Ti 3d": 34, "Fe 3d": 27, "Si 3p": 5, "the rest": 34}, "shares_of_the_lowest_empty_state_percent": {"Fe 3d": 99, "Ti 3d": 1}}, "structure": {"cell": {"a": 3.945, "c": 9.678}, "sites": [["Ti", "2d", "1/3", "2/3", 0.1697], ["Fe", "2c", 0, 0, 0.2576], ["Fe", "2d", "1/3", "2/3", 0.4227], ["Fe", "2d", "1/3", "2/3", 0.9155], ["Si", "1a", 0, 0, 0], ["Si", "1b", 0, 0, 0.5], ["Si", "2d", "1/3", "2/3", 0.6653]], "relaxed_in": "r²SCAN", "starting_structure": "a guess, made by putting other elements into another crystal's structure, and relaxing or resizing it with learned potentials"}, "ground_state": {"method": "r²SCAN", "program": "our DFT code", "energy_above_hull_meV_per_atom": 7, "magnetic_order": "none"}, "run_times": {"this_property": ["Our DFT code, r²SCAN single point with density of states (12 atoms, 243 k-points, 1,536-point k-mesh for the density of states): 14 s on 16 vCPUs (AMD EPYC)."]}}